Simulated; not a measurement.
{"material": "P6₃/mmc ZrNi₃(10-10) on Fddd TiSi₂(111)", "family": "joints between two conductors", "design": {"substrate": "TiSi2", "film": "ZrNi3", "fit": 1}, "method": "One abrupt interface between two stoichiometric slabs in vacuum, at 0 K, with the film strained to the substrate. Indices are on the axes of each space group's standard setting. Each crystal was relaxed beforehand in r²SCAN+rVV10 in VASP. The learned potential PET-MAD ranked its faces and endings, and with D3 chose the arrangement, and but for magnetic metals and some other magnets set the film's thinning and inner displacements and each slab's far face, which DFT holds as they are. r²SCAN+rVV10 in our DFT code (PAW, 480 eV, dipole correction) relaxed up to 6 Å on each side of the interface, and the same atoms of each slab alone, for up to three pairs of endings. The values are those of the pair with the highest work of separation less the cost of its two cuts, which is the potential's less what the bare slabs gain in DFT.", "check_against_measurements": {"summary": "The works were compared with published values for 30 pairs. The 6 pairs of solid elements, whose values rest on estimated surface energies, were 0.27 J/m² off (root mean square), but the 24 of a metal on a carbide, nitride or boride, mostly measured as liquid drops and then raised by 28% (the median by which the solid metals' calculated surface energies exceed their liquids' measured surface tensions), were 1.3 J/m² too high on average, and their differences hardly beat predicting none (1.15 against 1.26 J/m²). The work functions of 41 faces, nearly all of elements, were 0.31 eV off, and 0.11 eV too low on average. Works between other compounds, and the distance, are unchecked. About a fifth of the library was added after this comparison: most of its magnets, ordered alloys and semimetals, every crystal of over 24 atoms, and those with Pr, Nd or a noble gas.", "properties": {"work of separation": {"bar": "missed, with an error in a change of 1.18 J/m², against a bar of 0.45 and 1.44 for predicting no change", "least_change_taken_as_resolved": "1.45 J/m²"}, "contact potential": {"bar": "missed, with an error in a change of 0.41 eV, against a bar of 0.30 and 0.82 for predicting no change", "least_change_taken_as_resolved": "0.45 eV"}}}, "warnings": ["Nothing tests how far the two crystals would react in time, or whether this interface could be grown. Other faces, endings or oxygen contents can give very different values."], "caution": "Some of these results are doubtful; see the notes after them.", "substrate": {"formula": "TiSi2", "space_group": "Fddd", "lattice_lengths_A": [4.777, 8.226, 8.508], "face": "(111)", "cells_in_the_ending": 1, "outer_planes_before_relaxing": "Si, Si at 0.9 Å, Ti at 1.3 Å, Ti at 2.2 Å (the cut goes through a plane of Si₂, and leaves it partly filled, with Si)", "on_the_relaxed_bare_face": "each element's outermost atom lies at a depth of 0.0 Å for Si and 0.9 Å for Ti", "bare_work_function_eV": 4.57}, "film": {"formula": "ZrNi3", "space_group": "P6_3/mmc", "lattice_lengths_A": [5.248, 5.248, 4.263], "face": "(10-10)", "cells_in_the_ending": 1, "outer_planes_before_relaxing": "Ni₂, ZrNi at 0.8 Å, ZrNi at 2.4 Å", "on_the_relaxed_bare_face": "each element's outermost atom lies at a depth of 0.0 Å for Ni and 0.8 Å for Zr", "note": "The lattice lengths are the unstrained crystal's, and the bare levels the strained film's.", "bare_work_function_eV": 4.88}, "fit": "5 cells of ZrNi₃(10-10) on 5 of TiSi₂(111), with [1-216] along [11-2], in 112.5 Å² and 240 atoms; the film is strained by +3.4% and −2.8% in the plane and +0.1% along its normal", "values": {"work_of_separation_J_per_m2": 3.87, "shortest_distance_across_A": 2.15, "contact_potential_eV": 0.31}, "standard_errors": {}, "definitions": {"work_of_separation_J_per_m2": "The energy to part the interface into two relaxed slabs, with the film still strained.", "shortest_distance_across_A": "The shortest distance between an atom of the substrate and one of the film.", "contact_potential_eV": "The film's work function less the substrate's, on the bare faces that join."}, "search": ["the learned potential PET-MAD, with D3's dispersion, relaxed 32 placings of 2 pairs of endings, and has a work of separation of 4.38 J/m² for this one", "TiSi₂ ends, before relaxing and in one cell of its face, in Si, Si at 0.9 Å, Ti at 1.3 Å, Ti at 2.2 Å (the cut goes through a plane of Si₂, and leaves it partly filled, with Si)", "ZrNi₃ ends, before relaxing and in one cell of its face, in Ni₂, ZrNi at 0.8 Å, ZrNi at 2.4 Å"], "other_endings": ["in the same DFT with ZrNi₃ ending in ZrNi, Ni₂ at 0.8 Å, Ni₂ at 2.2 Å, ZrNi at 3.0 Å, which ranks 0.41 J/m² behind: contact potential −0.63 eV and work of separation 3.38 J/m², with a bare work function of 3.94 eV for ZrNi₃ and Ni–Si nearest across (its joined cell's furthest atom, of Si, moved 2.21 Å; less sure, for a rearranged joined cell)"], "bonding": "shortest distance across 2.15 Å (Ni–Si, the film's atom first); contacts within 1.17 times their covalent radii and 0.7 Å of both atoms' shortest: Ni–Si 25.8 per nm² at 2.15–2.64 Å, Ni–Ti 9.8 per nm² at 2.48–2.93 Å, Zr–Si 5.3 per nm² at 2.72–2.93 Å, Zr–Ti 2.7 per nm² at 3.33–3.34 Å", "structure": {"cell_A": [[-2.357, 9.458, 0.0], [-10.712, -4.729, 0.0], [0.0, 0.0, 40.32]], "symbols": "Si Si Ti Ti Si Si Si Si Ti Ti Si Si Si Si Ti Ti Si Si Si Si Ti Ti Si Si Si Si Ti Ti Si Si Si Si Ti Ti Si Si Si Si Ti Ti Si Si Si Si Ti Ti Si Si Si Si Ti Ti Si Si Si Si Ti Ti Si Si Si Si Ti Ti Si Si Si Si Ti Ti Si Si Si Si Ti Ti Si Si Si Si Ti Ti Si Si Si Si Ti Ti Si Si Si Si Ti Ti Si Si Si Si Ti Ti Si Si Si Si Ti Ti Si Si Si Si Ti Ti Si Si Si Si Ti Ti Si Si Ni Ni Ni Zr Zr Ni Ni Ni Ni Ni Ni Zr Zr Ni Ni Ni Ni Ni Ni Zr Zr Ni Ni Ni Ni Ni Ni Zr Zr Ni Ni Ni Ni Ni Ni Zr Zr Ni Ni Ni Ni Ni Ni Zr Zr Ni Ni Ni Ni Ni Ni Zr Zr Ni Ni Ni Ni Ni Ni Zr Zr Ni Ni Ni Ni Ni Ni Zr Zr Ni Ni Ni Ni Ni Ni Zr Zr Ni Ni Ni Ni Ni Ni Zr Zr Ni Ni Ni Ni Ni Ni Zr Zr Ni Ni Ni Ni Ni Ni Zr Zr Ni Ni Ni Ni Ni Ni Zr Zr Ni Ni Ni Ni Ni Ni Zr Zr Ni Ni Ni", "substrate_atoms": 120, "positions_from_the_learned_potential_A": [[-7.12, -0.76, 6.53], [-4.62, 2.03, 7.11], [-8.25, 4.31, 7.45], [-7.08, 1.54, 8.25], [-5.83, 3.76, 8.86], [-4.67, 0.94, 9.59], [-8.29, 3.17, 9.86], [-7.14, 0.41, 10.84], [-5.88, 2.58, 11.15], [-8.27, 4.51, 12.06], [-8.25, 1.99, 12.38], [-5.87, 3.9, 13.31], [-5.94, 1.4, 13.59], [-8.31, 3.32, 14.52], [-8.29, 0.79, 14.84], [-5.92, 2.71, 15.76], [-5.88, 0.16, 16.09], [-8.3, 2.16, 17.05], [-7.17, 4.35, 17.24], [-6.04, 1.54, 18.08], [-4.77, 3.74, 18.4], [-8.38, 1.05, 19.47], [-6.89, 3.22, 19.94], [-5.93, 0.95, 20.4], [-5.92, 3.97, 6.53], [-3.42, 6.76, 7.11], [-4.69, -0.42, 7.45], [-5.88, 6.27, 8.25], [-2.27, -0.97, 8.86], [-3.47, 5.67, 9.59], [-4.74, -1.56, 9.86], [-5.94, 5.14, 10.84], [-4.68, 7.31, 11.15], [-4.71, -0.22, 12.06], [-7.05, 6.72, 12.38], [-2.32, -0.83, 13.31], [-4.74, 6.13, 13.59], [-4.76, -1.41, 14.52], [-7.09, 5.52, 14.84], [-4.71, 7.45, 15.74], [-4.68, 4.93, 16.04], [-7.04, 6.87, 16.99], [-3.53, -0.41, 17.31], [-4.77, 6.31, 18.16], [-3.47, 8.49, 18.59], [-7.12, 5.7, 19.31], [-5.69, 7.83, 19.92], [-4.94, 4.97, 20.56], [-2.36, -0.76, 6.53], [-10.58, -2.7, 7.11], [-3.5, 4.31, 7.45], [-2.32, 1.54, 8.25], [-1.08, 3.76, 8.86], [-10.62, -3.79, 9.59], [-3.54, 3.17, 9.86], [-2.38, 0.41, 10.84], [-1.13, 2.58, 11.15], [-3.52, 4.51, 12.06], [-3.49, 1.99, 12.38], [-1.12, 3.9, 13.31], [-1.18, 1.4, 13.59], [-3.56, 3.32, 14.52], [-3.54, 0.79, 14.84], [-1.16, 2.72, 15.75], [-1.1, 0.15, 15.99], [-3.51, 2.08, 17.0], [-2.41, 4.34, 17.31], [-1.2, 1.48, 17.93], [-10.74, -1.0, 18.59], [-3.55, 0.91, 19.42], [-2.73, 3.28, 19.97], [-1.13, 1.59, 20.18], [-1.16, 3.97, 6.53], [-9.38, 2.03, 7.11], [-2.3, 9.04, 7.45], [-11.83, 1.54, 8.25], [-10.59, 3.76, 8.86], [-9.42, 0.94, 9.59], [-2.34, 7.9, 9.86], [-11.9, 0.41, 10.84], [-10.64, 2.58, 11.15], [-2.32, 9.24, 12.06], [-2.3, 6.72, 12.38], [-10.63, 3.9, 13.31], [-10.69, 1.4, 13.59], [-2.36, 8.04, 14.52], [-2.34, 5.52, 14.84], [-10.68, 2.72, 15.75], [-10.65, 0.18, 16.07], [-2.32, 6.85, 17.02], [-11.85, 4.33, 17.34], [-10.76, 1.57, 18.05], [-9.46, 3.77, 18.77], [-2.51, 5.73, 19.45], [-12.34, 3.34, 20.57], [-10.77, 1.03, 20.33], [-10.68, 3.97, 6.53], [-8.18, 6.76, 7.11], [-9.45, -0.42, 7.45], [-8.28, -3.19, 8.25], [-7.03, -0.97, 8.86], [-8.22, 5.67, 9.59], [-9.49, -1.56, 9.86], [-10.7, 5.14, 10.84], [-7.08, -2.15, 11.15], [-9.47, -0.22, 12.06], [-9.45, -2.74, 12.38], [-7.07, -0.83, 13.31], [-9.49, 6.13, 13.59], [-9.51, -1.41, 14.52], [-9.49, -3.94, 14.84], [-7.12, -2.02, 15.77], [-9.44, 4.9, 16.06], [-9.44, -2.6, 17.02], [-8.37, -0.32, 17.24], [-9.5, 6.24, 18.14], [-5.85, -0.99, 18.66], [-9.46, -3.76, 19.44], [-8.39, -1.46, 19.49], [-6.77, -2.88, 20.59], [-11.57, 4.38, 33.79], [-2.92, 7.06, 33.79], [-9.15, 3.83, 33.19], [-11.06, 1.94, 33.1], [-3.8, 6.19, 31.58], [-12.6, 3.36, 31.48], [-10.19, 2.79, 30.76], [-11.93, 1.08, 30.77], [-2.77, 7.22, 29.36], [-11.73, 4.22, 29.36], [-11.06, 1.94, 28.65], [-9.16, 3.83, 28.56], [-12.6, 3.36, 27.03], [-10.7, 5.25, 26.94], [-12.08, 0.92, 26.21], [-10.01, 2.97, 26.22], [-11.59, 4.38, 24.84], [-2.92, 7.14, 24.81], [-2.25, 4.89, 24.07], [-10.91, 1.92, 24.02], [-4.03, 6.73, 22.42], [-12.64, 3.5, 22.78], [-9.93, 2.78, 21.5], [-1.52, 6.04, 21.9], [-4.67, 5.33, 33.79], [-6.73, 3.28, 33.79], [-2.25, 4.78, 33.19], [-4.16, 2.89, 33.1], [-7.61, 2.41, 31.58], [-5.71, 4.3, 31.48], [-3.29, 3.74, 30.76], [-5.03, 2.03, 30.77], [-6.58, 3.44, 29.36], [-4.83, 5.17, 29.36], [-4.16, 2.88, 28.65], [-2.26, 4.78, 28.56], [-5.71, 4.3, 27.03], [-3.8, 6.19, 26.94], [-5.17, 1.87, 26.25], [-3.13, 3.93, 26.18], [-4.65, 5.35, 24.77], [-6.68, 3.23, 24.8], [-6.04, 0.92, 24.23], [-4.12, 2.83, 23.93], [-7.43, 2.16, 22.48], [-5.74, 4.32, 22.57], [-3.21, 4.31, 21.91], [-4.76, 2.64, 21.1], [-8.49, 1.54, 33.79], [-10.54, -0.5, 33.79], [-6.07, 0.99, 33.19], [-7.97, -0.9, 33.1], [-11.43, -1.37, 31.58], [-9.52, 0.52, 31.48], [-7.11, -0.04, 30.76], [-8.84, -1.75, 30.77], [-10.39, -0.34, 29.36], [-8.64, 1.38, 29.36], [-7.98, -0.9, 28.65], [-6.07, 0.99, 28.56], [-9.52, 0.52, 27.03], [-7.61, 2.41, 26.94], [-9.01, -1.93, 26.2], [-6.97, 0.09, 26.26], [-8.41, 1.52, 24.84], [-10.55, -0.52, 24.8], [-9.89, -2.8, 24.04], [-8.02, -0.9, 23.95], [-11.4, -1.23, 22.35], [-9.4, 0.41, 22.05], [-7.2, -0.55, 21.27], [-8.96, -2.08, 21.61], [-1.59, 2.49, 33.79], [-3.65, 0.44, 33.79], [-9.88, -2.79, 33.19], [-1.07, 0.05, 33.1], [-4.53, -0.43, 31.58], [-2.62, 1.46, 31.48], [-10.92, -3.83, 30.76], [-1.94, -0.81, 30.77], [-3.5, 0.6, 29.36], [-1.74, 2.33, 29.36], [-1.08, 0.05, 28.65], [-9.88, -2.79, 28.56], [-2.62, 1.46, 27.03], [-11.43, -1.37, 26.94], [-4.47, 8.49, 26.25], [-10.78, -3.64, 26.19], [-1.57, 2.59, 24.78], [-3.74, 0.42, 24.83], [-5.46, 7.65, 24.23], [-1.28, 0.18, 24.0], [-4.5, -0.38, 22.35], [-2.6, 1.72, 21.97], [-10.65, -3.78, 21.85], [-1.74, -0.45, 21.12], [-5.4, -1.29, 33.79], [-9.82, 6.12, 33.79], [-5.34, 7.61, 33.19], [-7.25, 5.72, 33.1], [-10.7, 5.25, 31.58], [-6.43, -2.32, 31.48], [-6.38, 6.58, 30.76], [-8.12, 4.87, 30.77], [-7.31, -3.18, 29.36], [-5.56, -1.45, 29.36], [-7.25, 5.72, 28.65], [-5.34, 7.61, 28.56], [-6.43, -2.32, 27.03], [-4.53, -0.43, 26.94], [-8.27, 4.67, 26.23], [-6.24, 6.73, 26.28], [-5.45, -1.33, 24.81], [-9.83, 6.08, 24.82], [-9.06, 3.76, 24.07], [-7.23, 5.66, 24.08], [-10.59, 5.09, 22.5], [-6.39, -2.4, 22.68], [-6.56, 6.48, 21.57], [-8.14, 4.58, 21.48]], "relaxed_positions_A": [[-7.12, -0.76, 6.53], [-4.62, 2.03, 7.11], [-8.25, 4.31, 7.45], [-7.08, 1.54, 8.25], [-5.83, 3.76, 8.86], [-4.67, 0.94, 9.59], [-8.29, 3.17, 9.86], [-7.14, 0.41, 10.84], [-5.88, 2.58, 11.15], [-8.27, 4.51, 12.06], [-8.25, 1.99, 12.38], [-5.87, 3.9, 13.31], [-5.94, 1.4, 13.59], [-8.31, 3.32, 14.52], [-8.29, 0.79, 14.84], [-5.93, 2.71, 15.76], [-5.88, 0.17, 16.1], [-8.32, 2.19, 17.06], [-7.15, 4.36, 17.27], [-6.03, 1.55, 18.13], [-4.77, 3.74, 18.44], [-8.37, 1.07, 19.5], [-6.87, 3.24, 20.0], [-5.93, 0.93, 20.46], [-5.92, 3.97, 6.53], [-3.42, 6.76, 7.11], [-4.69, -0.42, 7.45], [-5.88, 6.27, 8.25], [-2.27, -0.97, 8.86], [-3.47, 5.67, 9.59], [-4.74, -1.56, 9.86], [-5.94, 5.14, 10.84], [-4.68, 7.31, 11.15], [-4.71, -0.22, 12.06], [-7.05, 6.72, 12.38], [-2.32, -0.83, 13.31], [-4.74, 6.13, 13.59], [-4.76, -1.41, 14.52], [-7.09, 5.52, 14.84], [-4.73, 7.44, 15.75], [-4.7, 4.93, 16.05], [-7.07, 6.88, 17.0], [-3.54, -0.41, 17.32], [-4.78, 6.3, 18.19], [-3.48, 8.48, 18.62], [-7.11, 5.7, 19.36], [-5.69, 7.82, 19.97], [-4.96, 4.93, 20.62], [-2.36, -0.76, 6.53], [-10.58, -2.7, 7.11], [-3.5, 4.31, 7.45], [-2.32, 1.54, 8.25], [-1.08, 3.76, 8.86], [-10.62, -3.79, 9.59], [-3.54, 3.17, 9.86], [-2.38, 0.41, 10.84], [-1.13, 2.58, 11.15], [-3.52, 4.51, 12.06], [-3.49, 1.99, 12.38], [-1.12, 3.9, 13.31], [-1.18, 1.4, 13.59], [-3.56, 3.32, 14.52], [-3.54, 0.79, 14.84], [-1.17, 2.73, 15.76], [-1.13, 0.15, 15.98], [-3.53, 2.09, 17.01], [-2.41, 4.36, 17.32], [-1.18, 1.46, 17.93], [-10.77, -1.01, 18.6], [-3.54, 0.89, 19.46], [-2.72, 3.27, 20.01], [-1.12, 1.56, 20.2], [-1.16, 3.97, 6.53], [-9.38, 2.03, 7.11], [-2.3, 9.04, 7.45], [-11.83, 1.54, 8.25], [-10.59, 3.76, 8.86], [-9.42, 0.94, 9.59], [-2.34, 7.9, 9.86], [-11.9, 0.41, 10.84], [-10.64, 2.58, 11.15], [-2.32, 9.24, 12.06], [-2.3, 6.72, 12.38], [-10.63, 3.9, 13.31], [-10.69, 1.4, 13.59], [-2.36, 8.04, 14.52], [-2.34, 5.52, 14.84], [-10.7, 2.73, 15.76], [-10.65, 0.19, 16.09], [-2.33, 6.86, 17.03], [-11.87, 4.36, 17.36], [-10.78, 1.59, 18.12], [-9.48, 3.8, 18.84], [-2.48, 5.72, 19.49], [-12.3, 3.34, 20.58], [-10.71, 0.93, 20.39], [-10.68, 3.97, 6.53], [-8.18, 6.76, 7.11], [-9.45, -0.42, 7.45], [-8.28, -3.19, 8.25], [-7.03, -0.97, 8.86], [-8.22, 5.67, 9.59], [-9.49, -1.56, 9.86], [-10.7, 5.14, 10.84], [-7.08, -2.15, 11.15], [-9.47, -0.22, 12.06], [-9.45, -2.74, 12.38], [-7.07, -0.83, 13.31], [-9.49, 6.13, 13.59], [-9.51, -1.41, 14.52], [-9.49, -3.94, 14.84], [-7.14, -2.0, 15.77], [-9.44, 4.92, 16.06], [-9.47, -2.58, 17.01], [-8.36, -0.3, 17.29], [-9.51, 6.27, 18.16], [-5.87, -0.99, 18.71], [-9.45, -3.74, 19.48], [-8.43, -1.41, 19.58], [-6.82, -2.92, 20.6], [-11.58, 4.34, 33.82], [-2.92, 7.03, 33.82], [-9.16, 3.79, 33.22], [-11.06, 1.9, 33.13], [-3.8, 6.16, 31.61], [-12.61, 3.32, 31.51], [-10.2, 2.75, 30.79], [-11.93, 1.04, 30.79], [-2.77, 7.18, 29.39], [-11.73, 4.18, 29.39], [-11.07, 1.9, 28.68], [-9.16, 3.79, 28.59], [-12.61, 3.32, 27.06], [-10.7, 5.21, 26.97], [-12.09, 0.88, 26.26], [-10.02, 2.93, 26.26], [-11.59, 4.36, 24.88], [-2.95, 7.09, 24.85], [-2.26, 4.84, 24.13], [-10.97, 1.9, 24.08], [-4.01, 6.7, 22.45], [-12.63, 3.46, 22.81], [-10.01, 2.74, 21.58], [-1.49, 6.0, 21.93], [-4.68, 5.29, 33.82], [-6.74, 3.24, 33.82], [-2.26, 4.74, 33.22], [-4.16, 2.85, 33.13], [-7.62, 2.37, 31.61], [-5.71, 4.26, 31.51], [-3.3, 3.7, 30.79], [-5.04, 1.99, 30.79], [-6.59, 3.4, 29.39], [-4.83, 5.13, 29.39], [-4.17, 2.85, 28.68], [-2.26, 4.74, 28.59], [-5.71, 4.26, 27.06], [-3.8, 6.15, 26.97], [-5.17, 1.83, 26.28], [-3.14, 3.88, 26.22], [-4.66, 5.31, 24.81], [-6.7, 3.18, 24.83], [-6.05, 0.89, 24.25], [-4.12, 2.8, 23.96], [-7.46, 2.17, 22.5], [-5.73, 4.28, 22.62], [-3.22, 4.29, 21.94], [-4.73, 2.6, 21.14], [-8.49, 1.51, 33.82], [-10.55, -0.54, 33.82], [-6.07, 0.96, 33.22], [-7.98, -0.93, 33.13], [-11.43, -1.41, 31.61], [-9.52, 0.48, 31.51], [-7.11, -0.08, 30.79], [-8.85, -1.79, 30.79], [-10.4, -0.38, 29.39], [-8.65, 1.35, 29.39], [-7.98, -0.94, 28.68], [-6.07, 0.95, 28.59], [-9.52, 0.48, 27.06], [-7.62, 2.37, 26.97], [-9.01, -1.97, 26.24], [-6.97, 0.06, 26.29], [-8.45, 1.47, 24.85], [-10.54, -0.54, 24.82], [-9.9, -2.83, 24.1], [-8.0, -0.97, 24.02], [-11.42, -1.27, 22.38], [-9.44, 0.41, 22.27], [-7.22, -0.53, 21.38], [-8.97, -2.08, 21.69], [-1.59, 2.45, 33.82], [-3.65, 0.4, 33.82], [-9.89, -2.83, 33.22], [-1.08, 0.01, 33.13], [-4.53, -0.46, 31.61], [-2.62, 1.43, 31.51], [-10.93, -3.87, 30.79], [-1.95, -0.85, 30.79], [-3.5, 0.56, 29.39], [-1.75, 2.29, 29.39], [-1.08, 0.01, 28.68], [-9.89, -2.83, 28.59], [-2.63, 1.43, 27.06], [-11.43, -1.41, 26.97], [-4.47, 8.47, 26.29], [-10.79, -3.68, 26.24], [-1.57, 2.56, 24.82], [-3.74, 0.37, 24.85], [-5.45, 7.6, 24.28], [-1.26, 0.14, 24.03], [-4.47, -0.43, 22.39], [-2.59, 1.68, 22.02], [-10.66, -3.79, 21.89], [-1.66, -0.5, 21.12], [-5.41, -1.33, 33.82], [-9.82, 6.08, 33.82], [-5.35, 7.58, 33.22], [-7.25, 5.69, 33.13], [-10.7, 5.21, 31.61], [-6.44, -2.36, 31.51], [-6.39, 6.54, 30.79], [-8.12, 4.83, 30.79], [-7.31, -3.22, 29.39], [-5.56, -1.49, 29.39], [-7.25, 5.68, 28.68], [-5.35, 7.58, 28.59], [-6.44, -2.36, 27.06], [-4.53, -0.47, 26.97], [-8.27, 4.63, 26.27], [-6.24, 6.69, 26.32], [-5.43, -1.36, 24.82], [-9.82, 6.04, 24.86], [-9.08, 3.72, 24.11], [-7.24, 5.61, 24.12], [-10.6, 5.07, 22.53], [-6.37, -2.45, 22.69], [-6.52, 6.46, 21.64], [-8.14, 4.6, 21.56]], "largest_force_eV_per_A": 0.026}, "notes_on_the_results": {"warnings": ["The joined cell has rearranged, moving an atom of Si in TiSi₂ by 1.6 Å, and another search could end elsewhere."]}, "run_times": ["structure search with the learned potential PET-MAD and D3 (240 atoms): 426 s on 16 vCPUs (Intel Xeon).", "r²SCAN+rVV10 relaxation of a slab in our DFT code, 5 runs (120 to 240 atoms): 102 to 737 s each on 16 vCPUs (Intel Xeon).", "r²SCAN+rVV10 single point of a slab in our DFT code, 2 runs (240 atoms): 453 to 574 s each on 60 vCPUs (AMD EPYC, Intel Xeon).", "r²SCAN+rVV10 single point of a slab in our DFT code, 3 runs (120 atoms): 85 to 395 s each on 16 vCPUs (Intel Xeon)."]}